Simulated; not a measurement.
{"material": "amorphous Ga₂Si₂O₇ on GaN", "family": "amorphous insulators on GaN and silicon carbide", "design": {"channel": "GaN", "host": "Ga", "guest": "Si", "share": 0.5, "nitrogen": 0}, "what": "one cell of amorphous Ga₂Si₂O₇", "formula": "Ga22O77Si22", "method": "Quenched from the melt with the learned potential PET-MAD, which also gave the vibrations, and relaxed with its cell in r²SCAN (our DFT code). The gap with vibrations is from one snapshot, so its difference from the gap at rest is noisy. A gap is at Γ. It passes over one filled level for every 20 anions, and up to as many empty ones that are spread over fewer than ten atoms. The optical permittivity is from r²SCAN in VASP.", "check_against_measurements": {"summary": "Barriers for holes were compared with 18 photoemission values from three groups, mostly of simple oxides on GaN. A change of insulator within one group's values was 0.63 eV off, against 1.03 eV for predicting no change, but among the metal oxides alone it was hardly better than predicting no change. Barriers for electrons failed the same check (1.6 eV off, no better than no change), and oxynitrides, the interface's own dipole and the other properties are unchecked.", "properties": {"barrier for holes": {"bar": "missed, with an error in a change of 0.63 eV, where 0.5 was allowed and predicting no change gives 1.03", "least_change_taken_as_resolved": "0.65 eV"}}, "failed": {"barrier for electrons": "an error in a change of 1.63 eV, against a bar of 0.50 and 1.60 for predicting no change"}}, "known_limit": "Against 12 measured cases on GaN and SiC, ten of this method's conduction edges were within about 0.8 eV, as often high as low. MgO's was about 3 eV too low, and that of an oxide of Al and Ti 1.5 eV too high. So a change in the barrier for electrons between insulators was no better than predicting none.", "caveats": ["By our own rule, a cell is partly crystallised if its cations' strongest Bragg peak is over half a perfect crystal's. Glassy ones have 0.15 to 0.4 of it, and some lie between.", "The hybrid's gaps of these glasses can miss those of real films by about 2 eV either way. Silica's is 9.9 eV against a measured 8.9 (Afanas'ev and Stesmans, 2000), and MgO's barriers on GaN are 2.3 eV for holes and 0.1 for electrons, against a measured 1.2 and 2.8 (Supardan and colleagues, 2019)."], "quench_ps": 14.1, "partly_crystallised": false, "density_g_cm3": 3.169, "optical_permittivity_zz": 2.48, "gap_ev": {"r2scan": 3.389, "hse06": 4.578, "dielectric_dependent_pbe0": 6.915, "dielectric_dependent_pbe0_with_vibrations": 6.556}, "cations": {"Ga": {"anions_around": 4.0, "median_bond_angstrom": 1.858}, "Si": {"anions_around": 4.0, "median_bond_angstrom": 1.616}}, "largest_force_left_ev_angstrom": 0.049, "structure_from_learned_potential": {"lattice_angstrom": [[12.178, 0.0, 0.0], [0.0, 12.178, 0.0], [0.0, 0.0, 12.178]], "sites_fractional": [["O", 0.9083, 0.4119, 0.7627], ["Ga", 0.6754, 0.5853, 0.876], ["O", 0.5489, 0.6851, 0.8594], ["O", 0.9736, 0.0837, 0.0535], ["Ga", 0.9889, 0.9498, 0.0064], ["O", 0.4499, 0.6922, 0.5701], ["Ga", 0.0876, 0.101, 0.7188], ["O", 0.7435, 0.0688, 0.9246], ["O", 0.8916, 0.7664, 0.5114], ["Ga", 0.4912, 0.8129, 0.3371], ["O", 0.6088, 0.4591, 0.9182], ["O", 0.3292, 0.5605, 0.9396], ["O", 0.4297, 0.9685, 0.1611], ["O", 0.2601, 0.642, 0.6487], ["O", 0.8067, 0.6016, 0.4067], ["O", 0.2275, 0.1395, 0.0411], ["O", 0.3814, 0.5308, 0.2443], ["O", 0.2742, 0.1185, 0.3541], ["Si", 0.2048, 0.0448, 0.9527], ["Si", 0.9146, 0.9296, 0.7363], ["O", 0.128, 0.0853, 0.8573], ["O", 0.8233, 0.7949, 0.3058], ["O", 0.0036, 0.6775, 0.3565], ["O", 0.6622, 0.2554, 0.2739], ["O", 0.3783, 0.0619, 0.5607], ["Ga", 0.7966, 0.1919, 0.2563], ["Si", 0.5519, 0.3506, 0.8702], ["O", 0.064, 0.2763, 0.0849], ["Ga", 0.394, 0.055, 0.4035], ["Ga", 0.7512, 0.9198, 0.2935], ["O", 0.0124, 0.3531, 0.5345], ["Si", 0.9036, 0.2815, 0.7978], ["O", 0.3879, 0.4789, 0.5869], ["Ga", 0.8143, 0.808, 0.9195], ["Si", 0.2197, 0.2354, 0.3248], ["O", 0.92, 0.9172, 0.8719], ["O", 0.78, 0.6696, 0.944], ["Si", 0.3478, 0.6058, 0.5584], ["O", 0.2087, 0.7971, 0.7955], ["Si", 0.1993, 0.7613, 0.6708], ["O", 0.5101, 0.0921, 0.322], ["O", 0.4322, 0.418, 0.0689], ["O", 0.4639, 0.8997, 0.7247], ["Si", 0.9474, 0.723, 0.6231], ["O", 0.9246, 0.5956, 0.6485], ["Si", 0.8811, 0.7125, 0.3904], ["O", 0.1041, 0.6988, 0.9833], ["Ga", 0.7799, 0.2979, 0.4849], ["O", 0.6814, 0.2139, 0.5463], ["Ga", 0.5774, 0.8003, 0.7637], ["Si", 0.7318, 0.5204, 0.4751], ["O", 0.1912, 0.168, 0.6286], ["O", 0.5957, 0.743, 0.4153], ["O", 0.6278, 0.5725, 0.5351], ["O", 0.8886, 0.8004, 0.7152], ["Si", 0.4794, 0.5085, 0.1562], ["Ga", 0.4566, 0.0309, 0.8099], ["O", 0.0895, 0.2215, 0.3311], ["O", 0.3799, 0.2751, 0.6041], ["O", 0.4968, 0.3453, 0.3891], ["O", 0.0451, 0.4635, 0.3221], ["O", 0.1432, 0.9299, 0.0024], ["O", 0.1852, 0.6239, 0.2575], ["Ga", 0.2075, 0.7917, 0.9416], ["Si", 0.1949, 0.2634, 0.0827], ["O", 0.5702, 0.3248, 0.7417], ["O", 0.2541, 0.3312, 0.4138], ["O", 0.2553, 0.8526, 0.5934], ["Si", 0.8424, 0.5002, 0.69], ["O", 0.8078, 0.006, 0.7162], ["O", 0.5249, 0.9992, 0.9418], ["Ga", 0.4132, 0.9289, 0.0215], ["Si", 0.7131, 0.0133, 0.8098], ["Ga", 0.3494, 0.3867, 0.7112], ["O", 0.3579, 0.7892, 0.9897], ["O", 0.9057, 0.8279, 0.0536], ["O", 0.8096, 0.049, 0.2964], ["O", 0.7363, 0.5506, 0.7449], ["O", 0.3075, 0.5997, 0.4333], ["O", 0.5822, 0.4551, 0.2208], ["O", 0.601, 0.9039, 0.2618], ["Ga", 0.9895, 0.7013, 0.0694], ["Si", 0.3108, 0.6282, 0.3012], ["O", 0.8516, 0.2429, 0.1291], ["Ga", 0.3823, 0.3651, 0.4737], ["Si", 0.3448, 0.4331, 0.9706], ["O", 0.6365, 0.7691, 0.6323], ["O", 0.8709, 0.2719, 0.3735], ["O", 0.4305, 0.9088, 0.4397], ["Si", 0.5813, 0.6974, 0.5371], ["O", 0.6904, 0.8786, 0.8397], ["O", 0.076, 0.7434, 0.6268], ["O", 0.799, 0.4444, 0.5686], ["O", 0.6082, 0.0765, 0.7511], ["O", 0.411, 0.3821, 0.8561], ["O", 0.6971, 0.4161, 0.4006], ["O", 0.2042, 0.3893, 0.7234], ["O", 0.5621, 0.2444, 0.9467], ["Ga", 0.0136, 0.3344, 0.3865], ["Ga", 0.1073, 0.322, 0.6375], ["Ga", 0.6203, 0.1177, 0.9949], ["Si", 0.057, 0.5836, 0.2759], ["O", 0.2413, 0.3557, 0.9955], ["O", 0.925, 0.2598, 0.9253], ["O", 0.5132, 0.6192, 0.0908], ["O", 0.9843, 0.5942, 0.1639], ["O", 0.625, 0.0791, 0.1358], ["O", 0.0089, 0.2316, 0.7263], ["O", 0.3741, 0.7429, 0.2798], ["Ga", 0.6593, 0.217, 0.6907], ["Ga", 0.3914, 0.9029, 0.587], ["O", 0.253, 0.2775, 0.2006], ["O", 0.3211, 0.9916, 0.9167], ["Ga", 0.4386, 0.6602, 0.9685], ["Si", 0.5397, 0.0214, 0.2163], ["Si", 0.6027, 0.3624, 0.3141], ["Si", 0.3253, 0.157, 0.6379], ["O", 0.3652, 0.1351, 0.7608], ["Si", 0.951, 0.2143, 0.0489], ["O", 0.0183, 0.9787, 0.6753], ["O", 0.7902, 0.2323, 0.7586]]}, "structure_after_r2scan": {"lattice_angstrom": [[11.918, -0.174, -0.17], [-0.174, 12.099, 0.146], [-0.17, 0.146, 12.302]], "sites_fractional": [["O", 0.9178, 0.4131, 0.7629], ["Ga", 0.6838, 0.58, 0.8822], ["O", 0.5574, 0.6817, 0.8658], ["O", 0.9781, 0.0784, 0.0568], ["Ga", 0.99, 0.9434, 0.0135], ["O", 0.4495, 0.6962, 0.563], ["Ga", 0.0923, 0.103, 0.7285], ["O", 0.7522, 0.0632, 0.9304], ["O", 0.8836, 0.7641, 0.5064], ["Ga", 0.496, 0.8163, 0.3449], ["O", 0.6171, 0.4494, 0.9188], ["O", 0.3292, 0.5539, 0.9325], ["O", 0.4254, 0.9716, 0.1552], ["O", 0.2543, 0.6445, 0.635], ["O", 0.7996, 0.5959, 0.4045], ["O", 0.2317, 0.1319, 0.0553], ["O", 0.3649, 0.5352, 0.2293], ["O", 0.27, 0.1184, 0.3621], ["Si", 0.2083, 0.046, 0.9592], ["Si", 0.919, 0.9281, 0.7409], ["O", 0.1333, 0.1018, 0.867], ["O", 0.8159, 0.7962, 0.3024], ["O", 0.9964, 0.6801, 0.3507], ["O", 0.6499, 0.2673, 0.256], ["O", 0.3849, 0.0677, 0.5584], ["Ga", 0.7831, 0.1992, 0.2522], ["Si", 0.5555, 0.3437, 0.8646], ["O", 0.0683, 0.2721, 0.0966], ["Ga", 0.3974, 0.0588, 0.4022], ["Ga", 0.7527, 0.9252, 0.2976], ["O", 0.9919, 0.3284, 0.521], ["Si", 0.9092, 0.2831, 0.8046], ["O", 0.3861, 0.4826, 0.5841], ["Ga", 0.8075, 0.8159, 0.9284], ["Si", 0.2178, 0.235, 0.327], ["O", 0.9271, 0.9101, 0.8742], ["O", 0.8005, 0.666, 0.9523], ["Si", 0.3438, 0.6082, 0.5498], ["O", 0.2151, 0.7838, 0.7942], ["Si", 0.2005, 0.7635, 0.6673], ["O", 0.5098, 0.0949, 0.3153], ["O", 0.438, 0.4185, 0.0688], ["O", 0.4673, 0.8984, 0.7268], ["Si", 0.9442, 0.7293, 0.6198], ["O", 0.9309, 0.6003, 0.6515], ["Si", 0.8732, 0.7107, 0.3871], ["O", 0.0697, 0.705, 0.9672], ["Ga", 0.83, 0.2955, 0.5028], ["O", 0.7202, 0.2114, 0.556], ["Ga", 0.5781, 0.7976, 0.7657], ["Si", 0.726, 0.5139, 0.4788], ["O", 0.1887, 0.1679, 0.6266], ["O", 0.6068, 0.7535, 0.4249], ["O", 0.6259, 0.5714, 0.5386], ["O", 0.8842, 0.8036, 0.7082], ["Si", 0.4747, 0.5132, 0.1576], ["Ga", 0.4595, 0.0289, 0.8124], ["O", 0.084, 0.2186, 0.3235], ["O", 0.3806, 0.2788, 0.605], ["O", 0.4844, 0.3307, 0.3859], ["O", 0.052, 0.4718, 0.3236], ["O", 0.1449, 0.9256, 0.9995], ["O", 0.1777, 0.6405, 0.2495], ["Ga", 0.1933, 0.7834, 0.9372], ["Si", 0.201, 0.2574, 0.0894], ["O", 0.572, 0.3247, 0.7365], ["O", 0.2438, 0.3303, 0.4188], ["O", 0.2586, 0.8618, 0.5975], ["Si", 0.8469, 0.504, 0.6944], ["O", 0.8163, 0.0125, 0.7231], ["O", 0.5314, 0.9889, 0.9427], ["Ga", 0.4128, 0.9223, 0.0204], ["Si", 0.7197, 0.0174, 0.8126], ["Ga", 0.3468, 0.3879, 0.7071], ["O", 0.3503, 0.7829, 0.9887], ["O", 0.8918, 0.8305, 0.0612], ["O", 0.8028, 0.0593, 0.309], ["O", 0.7438, 0.5531, 0.753], ["O", 0.3055, 0.5957, 0.4243], ["O", 0.5723, 0.4694, 0.2385], ["O", 0.5987, 0.9065, 0.2628], ["Ga", 0.9492, 0.6828, 0.0478], ["Si", 0.3062, 0.6324, 0.2938], ["O", 0.8467, 0.2338, 0.1224], ["Ga", 0.3792, 0.3691, 0.4737], ["Si", 0.3496, 0.4269, 0.9674], ["O", 0.6413, 0.764, 0.6415], ["O", 0.8616, 0.287, 0.3587], ["O", 0.4346, 0.9124, 0.4418], ["Si", 0.586, 0.6981, 0.5417], ["O", 0.6933, 0.8791, 0.8411], ["O", 0.0743, 0.7571, 0.6197], ["O", 0.801, 0.4474, 0.5761], ["O", 0.6121, 0.0785, 0.7527], ["O", 0.4123, 0.3788, 0.8525], ["O", 0.686, 0.4087, 0.4123], ["O", 0.1975, 0.3924, 0.7054], ["O", 0.5595, 0.2327, 0.9378], ["Ga", 0.0102, 0.3355, 0.364], ["Ga", 0.0985, 0.3137, 0.6271], ["Ga", 0.6276, 0.1126, 0.995], ["Si", 0.0492, 0.592, 0.2691], ["O", 0.246, 0.3446, 0.9945], ["O", 0.9421, 0.2612, 0.929], ["O", 0.5151, 0.6231, 0.0901], ["O", 0.9699, 0.5919, 0.1599], ["O", 0.6307, 0.0797, 0.1369], ["O", 0.0031, 0.2286, 0.7241], ["O", 0.3799, 0.7451, 0.2801], ["Ga", 0.667, 0.2217, 0.6888], ["Ga", 0.3989, 0.9082, 0.5869], ["O", 0.2609, 0.2784, 0.2067], ["O", 0.3239, 0.9965, 0.9183], ["Ga", 0.4372, 0.6596, 0.9667], ["Si", 0.538, 0.0232, 0.2135], ["Si", 0.5958, 0.3629, 0.3189], ["Si", 0.3269, 0.1567, 0.6344], ["O", 0.3658, 0.13, 0.7567], ["Si", 0.9537, 0.2088, 0.0529], ["O", 0.0287, 0.9764, 0.6854], ["O", 0.7855, 0.237, 0.7824]]}, "run_times": ["r²SCAN and HSE06 on the channel's crystal in our DFT code (4 atoms): 11 s on 16 vCPUs (Intel Xeon).", "melt, quench and vibrations of the glass with PET-MAD, 6 runs (121 atoms): 2,472 to 2,570 s each on 4 vCPUs (AMD EPYC).", "r²SCAN relaxation of the glass in our DFT code, 6 runs (121 atoms): 271 to 536 s each on 16 vCPUs (AMD EPYC, Intel Xeon).", "levels of the glass in our DFT code, once with HSE06 and twice with dielectric-dependent PBE0, 6 runs (121 atoms): 306 to 722 s each on 16 vCPUs (AMD EPYC).", "melt and quench of the insulator on the channel with PET-MAD, 10 runs (298 atoms): 1,031 to 2,038 s each on 16 vCPUs (AMD EPYC, Intel Xeon).", "r²SCAN relaxation of the stack in our DFT code, 10 runs (388 atoms): 245 to 901 s each on 16 vCPUs (AMD EPYC, Intel Xeon)."]}